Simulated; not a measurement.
{"formula": "Ag4OF2", "space_group": "C2/m", "property": "relaxed structure and formation energy", "method": {"name": "r²SCAN", "program": "dft", "known_error": "On oxides and halides in our tests, it missed measured formation enthalpies by 0.07 eV per atom and volumes by 1% on average. Its competing phases and elements may have used any of our builds. Put on one zero, their energies agreed within 0.13 meV per atom in nine of ten, but about one magnetic run in fifty ended in another state."}, "notes": ["A learned potential took the relaxation's first steps, and DFT finished it. No distortion of lower symmetry was looked for, except any that an order of spins or orbitals brings, so the crystal may be unstable against one.", "The hull is built from a list of measured and predicted phases of these elements, in the same method. Most of those were relaxed by a learned potential and then loosely by DFT, which in a few left the potential's cell as it was.", "In our tests the cohesive energies of 22 transition metals missed by 0.4 eV per atom on average, and a compound carries its elements' errors in proportion.", "The states at the Fermi level are averaged over about 0.1 eV.", "A label such as Ag1 counts that element's sites, in the structure's order.", "The formation energy is relative to fcc Ag, O₂ molecules and F₂ molecules.", "Our list of phases has no other structure of this formula, so none was compared.", "Without a U, r²SCAN can turn an insulating oxide or halide with moments into a metal."], "caution": "Some of these results are doubtful; see the notes after them.", "values": {"formation_energy_eV_per_atom": -0.691, "energy_above_hull_meV_per_atom": 52, "cohesive_energy_eV_per_atom": 2.99, "band_gap_eV": 0.0, "states_at_fermi_level_per_eV_per_atom": 0.05, "unenhanced_sommerfeld_coefficient_mJ_per_K2_per_mol_of_atoms": 0.12, "density_g_per_cm3": 8.06, "volume_Å3_per_atom": 14.29, "magnetic_order": "antiferromagnetic", "kind_of_order_is_decided_in_this_method": true, "net_moment_μB_per_formula_unit": 0.0, "dimensions_of_bonding": 3, "is_polar": false, "nearest_neighbours_Å": {"Ag–O": 2.25, "Ag–F": 2.32}, "neighbours": {"Ag1": "1 O at 2.25 Å, 3 F (2 at 2.44 and 1 at 2.55 Å) and 7 Ag at 2.93 to 3.07 Å", "Ag2": "2 O at 2.30 Å, 3 F (1 at 2.32 and 2 at 2.59 Å) and 6 Ag (2 at 2.93, 2 at 3.00 and 2 at 3.07 Å)", "O": "6 Ag (2 at 2.25 and 4 at 2.30 Å)", "F": "6 Ag at 2.32 to 2.59 Å"}, "lowest_mixture_of_other_formulas": [{"formula": "Ag5F4", "space_group": "C2/m", "share_of_atoms": 0.429, "formation_energy_eV_per_atom": -1.064, "structure_is_from": "our own calculations"}, {"formula": "Ag2F", "space_group": "P-3m1", "share_of_atoms": 0.286, "formation_energy_eV_per_atom": -0.847, "structure_is_from": "the Materials Project"}, {"formula": "AgO", "space_group": "P2_1/c", "share_of_atoms": 0.286, "formation_energy_eV_per_atom": -0.156, "structure_is_from": "the Materials Project"}], "energy_above_that_mixture_meV_per_atom": 52}, "structure": {"cell": {"a": 12.946, "b": 3.073, "c": 5.554, "beta": 115.11}, "sites": [["Ag", "4i", 0.1025, 0, 0.444], ["Ag", "4i", 0.3923, 0, 0.1025], ["O", "2a", 0, 0, 0], ["F", "4i", 0.2525, 0, 0.2594]], "relaxed_in": "r²SCAN", "before_relaxation": {"source": "a calculated one from the Alexandria database", "space_group": "C2/m", "cell": {"a": 13.128, "b": 3.14, "c": 5.675, "beta": 115.12}, "sites": [["Ag", "4i", 0.1016, 0, 0.4425], ["Ag", "4i", 0.3939, 0, 0.1036], ["O", "2a", 0, 0, 0], ["F", "4i", 0.2555, 0, 0.2606]]}}, "notes_on_the_results": {"notes": ["Through its 1 O and 3 F, Ag1 shares edges with 5 Ag, and corners with 10 Ag (Ag–F/O–Ag 76 to 180°). Through its 2 O and 3 F, Ag2 shares edges with 8 Ag, and corners with 9 Ag (Ag–F/O–Ag 76 to 180°).", "DFT often gives a metal weak moments that the real one lacks, so this one's may not be real.", "It has no gap, as the valence and conduction bands overlap, by at least 0.33 eV."]}, "run_times": {"relaxation_and_ground_state": ["The learned potential PET-MAD, first guess at the structure, which DFT may not use (7 atoms): 13 s on 4 vCPUs (AMD EPYC).", "r²SCAN single point, 7 runs (7 atoms): from 9 s (80 k-points, spin-polarised) to 19 s (432 k-points, spin-polarised, light settings) on 4 vCPUs (AMD EPYC), summing to 1.8 min.", "r²SCAN single point, 6 runs (spin-polarised, light settings): from 11 s (14 atoms, 216 k-points) to 47 s (28 atoms, 100 k-points) on 16 vCPUs (AMD EPYC), summing to 2.1 min.", "r²SCAN relaxation, 3 runs (spin-polarised): from 22 s (7 atoms, 384 k-points, 7 steps) to 35 s (7 atoms, 1,024 k-points, 5 steps) on 16 vCPUs (AMD EPYC), summing to 80 s.", "r²SCAN single point with band energies, 3 runs (14 atoms, 512 k-points, spin-polarised): from 19 s (bands at 15 k-points) to 42 s (bands at 333 k-points) on 16 vCPUs (AMD EPYC), summing to 87 s.", "Together these used 87 vCPU-minutes."]}}